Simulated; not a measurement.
{"material": "anatase TiO₂ with 2 Al for Ti and 1 Mo for Ti in 8 formula units, in the lowest arrangement found, stress-free", "wanted": "its permittivity, soft modes and gap, as a capacitor's dielectric", "series": ["anatase TiO₂ with 2 Al for Ti in 8 formula units, made neutral, in the lowest arrangement found, stress-free: what makes it neutral changes", "anatase TiO₂ with n times 2 Al for Ti and 1 Mo for Ti, in the lowest arrangement found, stress-free: the share changes", "anatase TiO₂ with 2 M for Ti and 1 Mo for Ti in 8 formula units, in the lowest arrangement found, stress-free: M changes", "anatase TiO₂ with 2 Al for Ti and 1 M for Ti in 8 formula units, in the lowest arrangement found, stress-free: M changes"], "method": "Plane-wave PAW DFT in VASP 6.6.1 (a patched build, r10), at 0 K and without spin, in a neutral periodic cell, Ti₅Al₂MoO₁₆. It has a cutoff of 600 eV, mostly the GW potentials, a correction for Pulay stress, and 8 k-points, moved a quarter of a step off Γ. The learned potential PET-MAD relaxed all 6 distinct arrangements of the added and missing atoms. It then searched for distortions from 190 shaken starts, and PBEsol relaxed its lowest 2 minima and went on from the lowest. The arrangements had two searches, of which the second and longer favoured symmetric ones, and replaced the first only if PBEsol put it 3 meV per formula unit lower. As the cell repeats, its added Al and Mo atoms form endless sheets of sites under 4 Å apart. Each functional relaxed the atoms and the lattice itself, and went on downhill wherever a vibration at Γ was unstable, alone or with a strain, whose stiffness was taken from the learned potential. So only distortions with this cell's period were tried. Force constants are by central differences: along all 69 directions in PBEsol, and along the soft and polar ones (14 in r²SCAN+rVV10 and 14 in the LDA) in the others, with PBEsol's between the rest. Optical permittivities and Born charges are by perturbation theory, which VASP doesn't have for meta-GGAs. So each permittivity that is labelled r²SCAN+rVV10 has that functional's structure and forces, but PBEsol's optical part and Born charges on that structure. For fields of 1 MV/cm, the atoms are relaxed at fixed strain under the field's forces on their zero-field Born charges, with the symmetry that the field leaves. Gaps are on a finer mesh through Γ. A hybrid's is for the r²SCAN+rVV10 structure, as PBEsol's gap there plus the hybrid's change from it on a coarse mesh. The dielectric-dependent hybrid is PBE0 with its share of exact exchange set to 1 over PBEsol's mean optical permittivity there.", "definitions": "Permittivities are relative and at fixed strain, for one domain with classical ions at 0 K, and have no part from moving walls, hopping defects or carriers. a, b and c are the conventional axes of the ideal anatase structure, as this cell deforms them. Where it shears them, values along a, b and c are along the three perpendicular directions that lie nearest to them. A mean is a third of the trace. A numerical range is for every force constant being 0.1 eV/Å² stiffer or softer, and a permittivity is given as over a value where a direction that carries a dipole is too flat to resolve. The permittivity between two fields is the change in electric displacement over the change in field, each applied to the relaxed cell. An axis's soft mode is the lowest transverse vibration that gives at least a tenth of the ions' permittivity along it, or else the one that gives most. Where several give about a tenth, a slight change in the forces can change which that is. A negative frequency is an imaginary one. A polar distortion is one that allows a polarisation which the ions on their ideal sites wouldn't, and may be only a dopant's off-centring. Shifts are from the nearest ideal sites, less the anions' mean shift. Their polarisation has no part from the electrons, and includes that of the atoms that move around a dopant or vacancy, which isn't ferroelectricity. Space groups hold within 0.012 Å, and coordinations are Hoppe's effective ones. A cell's framework is the bonds of the cations on Ti's sites, up to 1.3 times each one's mean length. The cell counts as its phase while it keeps most of the ideal framework's bonds, gains few others, and keeps roughly its shape, so it may be tilted, distorted, or rebuilt around a dopant.", "known_errors": ["Against measurements, where the first method is judged by marks that were set beforehand. In these checks alone, a cell with any polar distortion counts as having a 1/ε of 0, since none of the measured crystals is ferroelectric.", "1/ε of rutile, anatase, SnO₂ and GeO₂ at room temperature, in r²SCAN+rVV10, PBEsol and the LDA: 7 values are off by a mean 27%, 31% and 21%, or with signs −23%, −31% and −19% (mark 20%). That misses.", "1/ε of rutile, titanates and BaZrO₃ under 50 K, in r²SCAN+rVV10, PBEsol and the LDA: 6 values are off by a mean 32%, 49% and 31%, or with signs −27%, −49% and −2.7% (mark 20%). That misses.", "1/ε between undoped oxides or their axes, in r²SCAN+rVV10, PBEsol and the LDA: 20 changes are off by 23%, 24% and 26% of their mean size (mark 50%); the sign is right in 20, 20 and 20 of 20 (mark 80%). That passes. Scored again afterwards, with each polar cell's own permittivity: 20 changes are off by 24%, 26% and 26% of their mean size; the sign is right in 20, 19 and 20 of 20.", "1/ε with doping or alloying, in rutile, perovskites and MgO, where Al in rutile has only a sign, in r²SCAN+rVV10, PBEsol and the LDA: 7 changes are off by 132%, 122% and 136% of their mean size (mark 50%); the sign is right in 8, 5 and 7 of 10 (mark 80%). That misses. Scored again afterwards, with each polar cell's own permittivity: 7 changes are off by 62%, 72% and 63% of their mean size; the sign is right in 8, 6 and 7 of 10.", "SrTiO₃'s permittivity between ±1 MV/cm at room temperature, from a fit that is probably extrapolated, and which of two directions in rutile a field lowers more, in r²SCAN+rVV10, PBEsol and the LDA: 1 value is off by 39%, 54% and 17%, or with signs 39%, 54% and 17% (mark 30%); the sign is right in 1, 1 and 1 of 1 (mark 100%). That misses.", "Undoped oxides' soft modes at room temperature, in r²SCAN+rVV10, PBEsol and the LDA: 11 values are off by a mean 17%, 27% and 15%, or with signs −14%, −27% and −9% (mark 15%). That misses.", "Undoped oxides' lattice constants at room temperature, in r²SCAN+rVV10, PBEsol and the LDA: 12 values are off by a mean 0.2%, 0.3% and 1.2%, or with signs −0.2%, −0.3% and −1.2% (mark 0.5%). That passes.", "Undoped oxides' optical permittivity, which for the first method is PBEsol's on its structure, in r²SCAN+rVV10, PBEsol and the LDA: 7 values are off by a mean 15%, 16% and 15%, or with signs 15%, 16% and 15% (mark 10%). That misses.", "Undoped oxides' gaps, mostly optical ones, in HSE06, the dielectric-dependent hybrid, r²SCAN+rVV10, PBEsol and the LDA: 18 values are off by a mean 8%, 6%, 29%, 42% and 40%, or with signs −2.6%, 3.0%, −29%, −42% and −40% (mark 10%); 11 changes are off by 38%, 20%, 38%, 48% and 43% of their mean size (mark 50%); the sign is right in 10, 11, 10, 9 and 10 of 11 (mark 80%). That passes.", "A ferroelectric cell's permittivity is that of one frozen domain. So a dopant or strain that makes it more polar can lower it here, and yet raise it at room temperature, by bringing the Curie point nearer. No such permittivity has a check against measurements.", "A finer k-mesh moved a soft mode's force constant by up to 0.1 eV/Å² in rutile, anatase and SrTiO₃, which is about 3% of a permittivity of 100, and 30% of one of 1,000. Equivalent axes can differ by as much. Four cases were repeated whole on finer meshes, which moved their gaps by under 1%.", "In the first 63 repeats in Quantum ESPRESSO, with other potentials, PBEsol's 1/ε differed by a median 3%. Soft crystals differed more: KTaO₃'s permittivity was about 330 here and 2,500 there, and BaO's 109 and 75.", "A doped cell is one arrangement, and not an average over them. So the arrangement, and the cell's shape, can decide the sign of a change, and of a trend with the share.", "The learned potential slightly favours polar forms. Of the first 135 cells that were searched again from another seed, two ended lower, by 1 and 4 meV per formula unit. "], "static_permittivity_along_a_b_c": {"r²SCAN+rVV10": [38.7, 34.4, 23.5], "PBEsol": [41.6, 36.5, 24.3], "LDA": [34.6, 32.1, 22.9]}, "mean_static_permittivity": {"r²SCAN+rVV10": 32.2, "PBEsol": 34.1, "LDA": 29.9}, "optical_permittivity_along_a_b_c": {"PBEsol on the r²SCAN+rVV10 structure": [5.97, 5.97, 5.73], "PBEsol": [5.94, 5.95, 5.72], "LDA": [5.96, 5.97, 5.73]}, "along a (the most polarisable axis in PBEsol)": {"static_permittivity's_numerical_range": {"r²SCAN+rVV10": [38.1, 39.3], "PBEsol": [40.9, 42.3], "LDA": [34.2, 35.0]}, "permittivity_between_fields_of_±1_MV_per_cm": {"r²SCAN+rVV10": 38.5, "PBEsol": 41.1, "LDA": 34.5}, "polarisation_gained_in_each_field_uC_per_cm2": {"r²SCAN+rVV10": [3.33, 3.32], "PBEsol": [3.57, 3.52], "LDA": [2.97, 2.96]}, "energy_stored_in_each_field_J_per_cm3": {"r²SCAN+rVV10": [1.65, 1.64], "PBEsol": [1.78, 1.74], "LDA": [1.48, 1.47]}}, "soft_mode_along_a_b_c_per_cm": {"r²SCAN+rVV10": [154, 207, 260], "PBEsol": [143, 199, 251], "LDA": [318, 211, 258]}, "its_share_of_the_ions'_permittivity": {"r²SCAN+rVV10": [0.12, 0.16, 0.2], "PBEsol": [0.15, 0.23, 0.19], "LDA": [0.19, 0.23, 0.17]}, "the_cell's_lowest_and_highest_optical_vibration_per_cm": {"PBEsol": [74, 848]}, "gap_eV": {"r²SCAN+rVV10": 2.39, "PBEsol": 2.08, "LDA": 2.03, "HSE06": 3.42, "dielectric-dependent hybrid": 3.5}, "dielectric-dependent_hybrid's_share_of_exact_exchange": 0.17, "space_group": {"r²SCAN+rVV10": "Cm, whose arrangement is itself polar", "PBEsol": "Cm, whose arrangement is itself polar", "LDA": "Cm, whose arrangement is itself polar"}, "a_b_c_A": {"r²SCAN+rVV10": [3.751, 3.738, 9.442], "PBEsol": [3.75, 3.739, 9.487], "LDA": [3.723, 3.711, 9.399]}, "angles_deg": {"r²SCAN+rVV10": [90.0, 89.9, 90.0], "PBEsol": [90.0, 89.8, 90.0], "LDA": [90.0, 89.9, 90.0]}, "volume_per_formula_unit_A3": {"r²SCAN+rVV10": 33.09, "PBEsol": 33.25, "LDA": 32.46}, "mean_polar_shift_of_Ti_along_a_b_c_A": {"r²SCAN+rVV10": [0.017, 0.0, -0.034], "PBEsol": [0.015, 0.0, -0.032], "LDA": [0.015, 0.0, -0.031]}, "polarisation_of_the_ions'_shifts_by_formal_charges_uC_per_cm2": {"r²SCAN+rVV10": 1.7, "PBEsol": 1.9, "LDA": 1.8}, "what_explains_them_in_r²SCAN+rVV10": {"by_element": {"Ti": {"mean_bond_A": 1.937, "shortest_bond_A": 1.835, "coordination": 5.8, "largest_shift_A": 0.13, "mean_PBEsol_born_charge_along_a_b_c_e": [6.08, 6.16, 5.32]}, "Al": {"mean_bond_A": 1.902, "shortest_bond_A": 1.855, "coordination": 5.9, "largest_shift_A": 0.05, "mean_PBEsol_born_charge_along_a_b_c_e": [4.08, 3.97, 3.53]}, "Mo": {"mean_bond_A": 1.903, "shortest_bond_A": 1.878, "coordination": 5.9, "largest_shift_A": 0.07, "mean_PBEsol_born_charge_along_a_b_c_e": [6.73, 6.58, 7.2]}, "O": {"largest_shift_A": 0.11, "mean_PBEsol_born_charge_along_a_b_c_e": [-2.83, -2.83, -2.55]}}, "framework's_bonds": {"ideal": 48, "lost": 0, "new": 0}, "valence_edge": {"over_the_mean_potential_at_the_oxygen_cores_eV": 122.52, "elements'_shares": {"O": 0.96}}, "conduction_edge": {"over_the_mean_potential_at_the_oxygen_cores_eV": 124.91, "elements'_shares": {"Mo": 0.47, "Ti": 0.39, "O": 0.14}}}, "changes": {"from": "anatase TiO₂, stress-free", "1000 over the mean static permittivity": {"r²SCAN+rVV10": 10.1, "PBEsol": 10.0, "LDA": 11.1, "methods_agree_on_the_sign": "yes"}, "the permittivity between fields of ±1 MV/cm along the most polarisable axis": {"r²SCAN+rVV10": -18.8, "PBEsol": -21.5, "LDA": -18.6, "methods_agree_on_the_sign": "yes"}, "the gap, in eV": {"r²SCAN+rVV10": -0.16, "PBEsol": -0.06, "LDA": -0.08, "HSE06": -0.27, "dielectric-dependent hybrid": 0.0, "methods_agree_on_the_sign": "too close to tell"}}, "r²SCAN+rVV10_structure": {"cell_A": [[3.751, 3.738, 0.003], [3.751, -3.738, 0.003], [-0.007, 0.0, -9.442]], "fractional_positions": {"Ti": "0.0163 0.5163 0.4981; 0.2522 0.2448 0.2571; 0.0047 0.9919 0.0020; 0.7448 0.7522 0.2571; 0.4919 0.5047 0.0020", "Al": "0.4930 0.9930 0.5004; 0.2532 0.7532 0.7454", "Mo": "0.7490 0.2490 0.7422", "O": "0.0046 0.5046 0.2943; 0.9996 0.4996 0.7140; 0.0005 0.0034 0.7843; 0.4977 0.9977 0.2982; 0.2482 0.2489 0.0408; 0.2513 0.2454 0.4631; 0.5021 0.0021 0.7091; 0.9986 0.9996 0.2076; 0.2530 0.7530 0.5475; 0.2496 0.7496 0.9462; 0.5034 0.5005 0.7843; 0.7471 0.2471 0.5427; 0.7489 0.7482 0.0408; 0.7454 0.7513 0.4631; 0.7455 0.2455 0.9519; 0.4996 0.4986 0.2076"}}, "run_times": ["a search with the learned potential PET-MAD (24 atoms): 155 s on 16 vCPUs (AMD EPYC).", "a search with the learned potential PET-MAD (24 atoms): 200 s on 32 vCPUs (AMD EPYC).", "PBEsol relaxation in VASP, 3 runs (24 atoms): 110 to 184 s each on 16 vCPUs (AMD EPYC, Intel Xeon).", "PBEsol forces on displaced atoms in VASP, 4 runs (24 atoms): 693 to 1,000 s each on 16 vCPUs (AMD EPYC).", "r²SCAN+rVV10 relaxation in VASP (24 atoms): 846 s on 16 vCPUs (AMD EPYC).", "PBEsol permittivity and Born charges by perturbation theory in VASP, 2 runs (24 atoms): 427 to 550 s each on 16 vCPUs (AMD EPYC).", "r²SCAN+rVV10 forces on displaced atoms in VASP, 3 runs (24 atoms): 587 to 1,324 s each on 16 vCPUs (AMD EPYC, Intel Xeon).", "r²SCAN+rVV10 relaxation under constant forces in VASP, 2 runs (24 atoms): 610 to 702 s each on 16 vCPUs (AMD EPYC).", "r²SCAN+rVV10 levels on a fine mesh in VASP (24 atoms): 368 s on 16 vCPUs (Intel Xeon).", "PBEsol relaxation under constant forces in VASP, 2 runs (24 atoms): 117 to 177 s each on 16 vCPUs (AMD EPYC).", "PBEsol levels on a fine mesh in VASP, 2 runs (24 atoms): 249 to 293 s each on 16 vCPUs (AMD EPYC).", "LDA relaxation in VASP (24 atoms): 209 s on 16 vCPUs (Intel Xeon).", "LDA forces on displaced atoms in VASP, 2 runs (24 atoms): 110 to 538 s each on 16 vCPUs (AMD EPYC).", "LDA permittivity and Born charges by perturbation theory in VASP (24 atoms): 418 s on 16 vCPUs (AMD EPYC).", "LDA relaxation under constant forces in VASP, 2 runs (24 atoms): 146 to 152 s each on 16 vCPUs (AMD EPYC).", "LDA levels on a fine mesh in VASP (24 atoms): 200 s on 16 vCPUs (AMD EPYC).", "HSE06 single point in VASP (24 atoms): 698 s on 32 vCPUs (AMD EPYC).", "dielectric-dependent hybrid single point in VASP (24 atoms): 472 s on 32 vCPUs (AMD EPYC)."]}